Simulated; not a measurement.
{"formula": "Ca6LaTe8", "space_group": "Fm-3m", "property": "relaxed structure and formation energy", "method": {"name": "r²SCAN+rVV10", "program": "dft"}, "notes": ["A learned potential took the relaxation's first steps, and DFT finished it. No distortion of lower symmetry was looked for, except any that an order of spins or orbitals brings, so the crystal may be unstable against one.", "The values with spin–orbit coupling rest on a further run, with no atom moved. All the others leave it out.", "The hull is built from a list of measured and predicted phases of these elements, in the same method. Most of those were relaxed by a learned potential and then loosely by DFT, which in a few left the potential's cell as it was.", "The states at the Fermi level are averaged over about 0.1 eV.", "A label such as Te1 counts that element's sites, in the structure's order.", "The formation energy is relative to fcc Ca, double hcp La and trigonal Te.", "Our list of phases has no other structure of this formula, so none was compared."], "caution": "Some of these results are doubtful; see the notes after them.", "structure": {"cell": {"a": 12.673}, "sites": [["Ca", "24d", 0, 0.25, 0.25], ["La", "4a", 0, 0, 0], ["Te", "8c", 0.25, 0.25, 0.25], ["Te", "24e", 0.2534, 0, 0]], "relaxed_in": "r²SCAN+rVV10", "before_relaxation": {"source": "a calculated one from the Alexandria database", "space_group": "Fm-3m", "cell": {"a": 12.78}, "sites": [["Ca", "24d", 0, 0.25, 0.25], ["La", "4a", 0, 0, 0], ["Te", "8c", 0.25, 0.25, 0.25], ["Te", "24e", 0.2521, 0, 0]]}}, "values": {"formation_energy_eV_per_atom": -1.766, "energy_above_hull_meV_per_atom": 103, "cohesive_energy_eV_per_atom": 4.27, "band_gap_eV": 0.0, "states_at_fermi_level_per_eV_per_atom": 0.51, "unenhanced_sommerfeld_coefficient_mJ_per_K2_per_mol_of_atoms": 1.2, "density_g_per_cm3": 4.57, "volume_Å3_per_atom": 33.92, "magnetic_order": "none", "formation_energy_with_spin_orbit_eV_per_atom": -1.767, "band_gap_with_spin_orbit_eV": 0.0, "states_at_fermi_level_with_spin_orbit_per_eV_per_atom": 0.33, "dimensions_of_bonding": 3, "is_polar": false, "nearest_neighbours_Å": {"Ca–Te": 3.17, "La–Te": 3.21}, "neighbours": {"Ca": "6 Te at 3.17 Å [CaTe₆ octahedron]", "La": "6 Te at 3.21 Å [LaTe₆ octahedron]", "Te1": "6 Ca at 3.17 Å", "Te2": "4 Ca at 3.17 Å and 1 La at 3.21 Å"}, "lowest_mixture_of_other_formulas": [{"formula": "CaTe", "space_group": "Fm-3m", "share_of_atoms": 0.8, "formation_energy_eV_per_atom": -1.927, "structure_is_from": "the Materials Project"}, {"formula": "LaTe2", "space_group": "P4bm", "share_of_atoms": 0.2, "formation_energy_eV_per_atom": -1.642, "structure_is_from": "the Materials Project"}], "energy_above_that_mixture_meV_per_atom": 103}, "notes_on_the_results": {"notes": ["Through its 6 Te, Ca shares edges with 8 Ca and 2 La, and corners with 6 Ca (Ca–Te–Ca 178 to 180°). Through its 6 Te, La shares edges with 12 Ca.", "No lower state came from starting with parallel spins. The first, coarse run had moments, which died in the relaxation.", "Its Fermi level lies about 0.3 eV below a gap of about 1.8 eV, with 1 hole between them for every 15 atoms.", "Spin–orbit coupling's change in the states at the Fermi level is so large that it may come from a sharp peak in the density of states, and is then unreliable."], "on_the_method": {"known_error": "On compounds with a large volume per atom in our tests, it missed measured formation enthalpies by 0.06 eV per atom and volumes by 1.7% on average. Its competing phases and elements may have used any of our builds. Put on one zero, their energies agreed within 0.13 meV per atom in nine of ten, but about one magnetic run in fifty ended in another state."}}, "run_times": {"relaxation_and_ground_state": ["The learned potential PET-MAD, first guess at the structure, which DFT may not use (15 atoms): 14 s on 4 vCPUs (AMD EPYC).", "r²SCAN+rVV10 single point, 5 runs (15 atoms): from 11 s (4×4×4 k-mesh, light settings) to 23 s (4×4×4 k-mesh, spin-polarised, light settings) on 4 vCPUs (Intel Xeon), summing to 96 s.", "r²SCAN+rVV10 relaxation, 2 runs (15 atoms, 4×4×4 k-mesh, spin-polarised, 4 steps): 14 to 18 s each on 16 vCPUs (Intel Xeon).", "r²SCAN+rVV10 single point with band energies (15 atoms, 5×5×5 k-mesh, bands at 32 k-points): 13 s on 16 vCPUs (Intel Xeon).", "r²SCAN+rVV10 single point with density of states (15 atoms, 4×4×4 k-mesh, 8×8×8 k-mesh for the density of states): 12 s on 16 vCPUs (Intel Xeon).", "r²SCAN+rVV10+SOC single point with density of states (15 atoms, 4×4×4 k-mesh, 8×8×8 k-mesh for the density of states): 22 s on 16 vCPUs (Intel Xeon).", "Together these used 28 vCPU-minutes."]}}